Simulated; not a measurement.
{"property": "core-level binding energies and their shifts (XPS)", "surface": "bare W(110)", "species": "What this step leaves on the surface.", "step": "Dissociative adsorption, on bare W(110): BH₃ monomer dissociates at its bond to H", "equation": "BH₃ → BH₂* + H*", "notation": "A star marks what is bound to the surface. BH₃ arrives as a monomer. Such compounds can form dimers or chains, and the energies leave out what it takes to part those.", "molecules": ["BH₃, borane"], "structure_from": "r²SCAN+rVV10 in our DFT code relaxed it, after a search with a learned potential. In that functional the step's energy is -3.85 eV, where a negative one is downhill. That doesn't show that the step occurs, and the product may have lower forms.", "series": ["Core levels after a step on several surfaces: BH₃ monomer dissociates at its bond to H, changing the surface", "Core levels after a step on bare W(110): BL₃ dissociates at its bond to L, changing the ligand L"], "slab": "The slab was cut from the bulk crystal, with 4 atomic layers. The lowest 2 are held at the bulk's places. Here its cell has 64 W, B and 3 H in all, on 1.13 nm², which makes 0.88 of the added species per nm².", "definition": "A binding energy is the energy that takes one electron out of that atom's core shell, with the other electrons relaxed and the nuclei held, as in the main line of an X-ray photoelectron spectrum (XPS). It counts from the Fermi level. For a shift from a gas, the clean face's work function is added. A shift is this line less the other, so that a positive one is a higher binding energy. Its initial-state part is the change in the depth of the shell's Kohn–Sham level without a hole, and its final-state part is the rest, which is negative where the hole is better screened. Satellites, multiplets and vibrations are left out.", "method": "Plane-wave PAW DFT in VASP 6.6.1, in r²SCAN, RPBE and PBEsol, all on that one structure, with a cutoff of 450 eV, real-space projectors, Gaussian smearing of 0.15 eV, a Γ-centred 3×3 mesh, and the Coulomb kernel cut off across the vacuum. The PAW files are W_sv_GW, B and H. Each energy is the difference of two self-consistent total energies, with and without the hole (ΔSCF). The hole is spherical and has no spin, and the rest of the core is frozen. The runs have no spin. The electron goes to the Fermi level. Our own classical correction, for a charge and its mirror image with the calculated dipole, takes out the repulsion of the hole's periodic images. Charges are Bader's, from critic2, and count the hole's own. They're only a rough guide to a shift, since a hole makes its atom's basin swell, and the border between two atoms of one element moves easily. So a species' gain of Bader electrons overstates what the hole draws from the slab, most of all where its atom is bonded to the surface. A bond here is a distance within about 0.4 Å of the sum of two covalent radii.", "scale": "The calculation gives only differences, so each functional is made to match one measured line of each element, which no shift depends on: B 1s at 199.98 eV in BCl3 gas (as given by Beach, 1985); W 4f7/2 at 31.4 eV from the Fermi level in tungsten (as given by the X-Ray Data Booklet).", "known_errors": "Our lab check was on faces of metals, clean and with atoms or small molecules. r²SCAN missed 19 measured shifts of the substrate's own top atoms by 0.07 eV on average, or 20% of their mean size (RPBE by 0.06 eV and PBEsol by 0.06 eV), and by 0.1 at most, and had the right sign in 15 of the 15 of 0.2 eV or more. It missed 34 binding energies by 0.20 eV on average, or 0.05% (RPBE by 0.26 eV and PBEsol by 0.27 eV), and by 0.7 at most. In a change of those from one species or surface to another it missed by 0.29 eV, or 23% of the changes' mean size. That met our own marks. It had no case like this one, with such a species on this sort of substrate, so these values' errors may be larger. On the molecules by which we chose the PAW files, r²SCAN's shifts differed on average from those of all-electron PySCF, whose whole core relaxes, by 0.10 eV for B (3%; 5 molecules; 0.12 eV in the final-state part alone) and 0.07 eV for W (1%; 4 molecules; 0.03 eV in the final-state part alone). In tests on Al, Cu or Ru, a line moved by 0.02 eV on average and 0.07 at most with the holes twice as far apart, at the same coverage (6 holes, in PBEsol); by 0.01 eV on average and 0.02 at most with a finer k-mesh (6 holes, in PBEsol); by 0.04 eV on average and 0.14 at most with a cutoff of 600 eV and exact projectors (6 holes, in r²SCAN). At the top of a tall species the holes' distance moved one by 0.11 eV. No thicker slab of a metal was tested. No shift of a surface species from a free molecule was checked against measurements, and such a one also has the error of the face's vacuum level. The lines are for this coverage, and include the field of the species in the other cells. In three PBEsol tests outside metals, a quarter of the coverage moved a line by 0.14 to 0.37 eV, or 14 to 27% of the species' change to the vacuum level. A line also depends on its structure: bonds 0.02 Å shorter moved one molecule's Hf 4f by 0.22 eV.", "substrate": {"about": "Its own lines are of a hole in a supercell of 64 atoms of the bulk crystal, at the slab's calculated lattice. The scales' crystals have lattices of their own, so even a pure metal's line can differ a little from the one that sets its scale.", "binding_energy_eV": {"W 4f7/2": {"r²SCAN": 31.39, "RPBE": 31.39, "PBEsol": 31.39}}, "clean_face's_work_function_eV": {"r²SCAN": 4.92, "RPBE": 4.68, "PBEsol": 4.92}, "work_function_with_the_species_in_r²SCAN_eV": 4.77}, "lines": [{"line": "B 1s", "atom": "B1", "which_is": "B in BH2, bonded to 2 H, and to 4 W of the surface", "atoms_like_it_with_itself": 1, "bond_lengths_ang": {"H": [1.24, 1.24], "surface W": [2.16, 2.16, 2.64, 2.69]}, "height_over_the_clean_face's_outermost_heavy_atom_ang": 1.5, "binding_energy_eV": {"r²SCAN": 188.21, "RPBE": 188.63, "PBEsol": 188.58}, "shifts": [{"from": "free BH3's B bonded to 3 H", "eV": {"r²SCAN": -4.71, "RPBE": -4.91, "PBEsol": -4.69}, "initial-state_part_in_r²SCAN_eV": 0.55, "final-state_part_in_r²SCAN_eV": -5.26}], "in_r²SCAN": {"bader_charge_without_and_with_the_hole_e": [0.33, -0.95], "species'_gain_of_bader_electrons_with_the_hole": 1.08, "correction_for_the_hole's_images_already_included_eV": 0.0}}, {"line": "W 4f7/2", "atom": "W2", "which_is": "surface W bonded to H and 10 W, and to B of the species", "atoms_like_it_with_itself": 3, "bond_lengths_ang": {"H": [2.12], "W": "2.71 to 3.22", "species B": [2.16]}, "height_over_the_clean_face's_outermost_heavy_atom_ang": 0.0, "binding_energy_eV": {"r²SCAN": 31.3, "RPBE": 31.3, "PBEsol": 31.29}, "shifts": [{"from": "the substrate's own line", "eV": {"r²SCAN": -0.09, "RPBE": -0.1, "PBEsol": -0.1}, "initial-state_part_in_r²SCAN_eV": 0.0, "final-state_part_in_r²SCAN_eV": -0.09}], "in_r²SCAN": {"bader_charge_without_and_with_the_hole_e": [0.2, -0.4], "range_of_the_like_atoms'_initial-state_shifts_from_this_one_eV": [-0.01, 0.09], "correction_for_the_hole's_images_already_included_eV": 0.0}}, {"line": "W 4f7/2", "atom": "W3", "which_is": "surface W bonded to H and 10 W", "atoms_like_it_with_itself": 2, "bond_lengths_ang": {"H": [1.91], "W": "2.68 to 3.17"}, "height_over_the_clean_face's_outermost_heavy_atom_ang": 0.0, "binding_energy_eV": {"r²SCAN": 31.19, "RPBE": 31.19, "PBEsol": 31.19}, "shifts": [{"from": "the substrate's own line", "eV": {"r²SCAN": -0.2, "RPBE": -0.2, "PBEsol": -0.2}, "initial-state_part_in_r²SCAN_eV": -0.08, "final-state_part_in_r²SCAN_eV": -0.12}], "in_r²SCAN": {"bader_charge_without_and_with_the_hole_e": [0.12, -0.46], "range_of_the_like_atoms'_initial-state_shifts_from_this_one_eV": [0.0, 0.06], "correction_for_the_hole's_images_already_included_eV": 0.0}}, {"line": "W 4f7/2", "atom": "W4", "which_is": "surface W bonded to 10 W, and to B of the species", "atoms_like_it_with_itself": 1, "bond_lengths_ang": {"W": "2.69 to 3.18", "species B": [2.69]}, "height_over_the_clean_face's_outermost_heavy_atom_ang": 0.0, "binding_energy_eV": {"r²SCAN": 31.22, "RPBE": 31.22, "PBEsol": 31.23}, "shifts": [{"from": "the substrate's own line", "eV": {"r²SCAN": -0.17, "RPBE": -0.17, "PBEsol": -0.16}, "initial-state_part_in_r²SCAN_eV": -0.02, "final-state_part_in_r²SCAN_eV": -0.15}], "in_r²SCAN": {"bader_charge_without_and_with_the_hole_e": [0.12, -0.47], "correction_for_the_hole's_images_already_included_eV": 0.0}}], "agreement_of_the_functionals": {"shifts_whose_sign_they_agree_on": 3, "shifts_whose_sign_they_disagree_on": 0, "other_shifts_within_0.1_eV_of_zero_in_one_or_more": 1, "their_mean_span": "0.06 eV, or 5% of the shifts' mean size"}, "clean_face's_top_atoms'_binding_energies_in_r²SCAN_eV": ["W bonded to 10 W, 0.0 Å deep: 31.16", "W bonded to 14 W, 2.2 Å deep: 31.40"], "structure": {"about": "In Å, with z along the outward normal. The atoms with lines are numbered, and the rest of the species and the slab's nearest atoms follow.", "cell_ang": [[10.951, 0.0, 0.0], [-3.65, 10.325, 0.0], [0.0, 0.0, 19.0]], "atoms": ["B1 0.00 0.00 0.00", "W2 -0.89 -1.34 -1.44", "W3 -4.54 1.29 -1.47", "W4 1.85 -1.30 -1.47", "H -0.59 -0.91 0.61", "H 0.66 0.86 0.61", "H -3.28 0.37 -0.38", "W 0.94 1.30 -1.44", "W -1.79 1.29 -1.45", "W -3.63 2.57 -3.65", "W 0.92 -2.58 -3.64", "W 2.75 0.00 -3.64", "W -5.46 0.00 -3.65", "W -1.82 -2.60 -3.66", "W 4.56 -1.28 -1.49", "W 2.75 -3.87 -1.49", "W -7.26 1.29 -1.49", "W 0.02 -3.90 -1.49", "W -5.45 3.86 -1.48", "W 0.01 -0.01 -3.65", "W -3.64 -1.32 -1.48", "W 3.66 -2.58 -3.65", "W -2.72 -0.01 -3.64", "W -6.37 2.58 -3.65", "W -2.72 -3.88 -1.49", "W -2.72 3.85 -1.49"]}, "run_times": ["the ground state of a slab in VASP, in PBEsol and then RPBE and then r²SCAN (68 atoms): 3,324 s on 16 vCPUs (AMD EPYC).", "a core hole of a slab in VASP, in PBEsol and then RPBE and then r²SCAN, 4 runs (68 atoms): 3,288 to 9,779 s each on 16 vCPUs (AMD EPYC, Intel Xeon)."]}